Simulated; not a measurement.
{"formula": "SnTaF7", "space_group": "P2_1/m", "property": "phonon spectrum", "method": {"name": "harmonic phonons by finite displacements in r²SCAN+rVV10", "program": "Our DFT code for the forces and phonopy 4.13 for the interpolation, with our own scripts for the force constants and sums", "known_error": "In our tests of r²SCAN, 11 of 136 crystals with a measured structure had an imaginary mode, and in 7 crystals whose lowest mode was at 20i to 73i cm⁻¹, VASP's lay within 9 cm⁻¹ of it."}, "notes": ["The force constants are from frozen waves at 8 distinct wavevectors, on a superlattice that is at least 9 Å across.", "The LO–TO splitting is from Born charges and ε∞ found by perturbation theory in our DFT code with r²SCAN.", "The optical frequencies at Γ are without the shift of the longitudinal modes.", "The zone's boundary is listed only where a wave doubles the cell.", "The dispersion's lines are in the reciprocal axes of the conventional cell, and run from Γ up to the wave that doubles the primitive cell. A point with * is interpolated, which is least sure for the lowest branches, and can make a real mode imaginary. At ζ = 0 the longitudinal modes have their shift for that direction. On a superlattice under 10 Å across, a low mode with * can be off by half or more, as one was in our test of HfVGe. A mode with * that lies below the lowest calculated one may be the interpolation's own error.", "A negative frequency is an imaginary one.", "Wavevectors q are in the reciprocal axes of the conventional cell.", "The values leave out spin–orbit coupling.", "The remaining notes are on the crystal's structure and ground state.", "The gap of a halide in r²SCAN+rVV10 is typically 25 to 35% too narrow, by our tests.", "With spin–orbit coupling a gap in r²SCAN+rVV10 is usually too narrow, so it needn't be nearer the real one than the gap without."], "caution": "Some of these results are doubtful; see the notes after them.", "structure": {"cell": {"a": 4.88, "b": 7.272, "c": 6.695, "beta": 93.29}, "sites": [["Sn", "2e", -0.0462, 0.25, 0.3244], ["Ta", "2e", 0.4578, 0.25, 0.7973], ["F", "2e", 0.1496, 0.25, 0.9578], ["F", "2e", 0.5949, 0.25, 0.5149], ["F", "2e", 0.6204, 0.25, 0.0821], ["F", "4f", 0.2042, 0.0706, 0.6505], ["F", "4f", 0.3163, 0.5399, 0.194]], "relaxed_in": "r²SCAN+rVV10", "starting_structure": "a calculated one from the Open Quantum Materials Database"}, "values": {"has_imaginary_modes": true, "most_imaginary_frequency_cm-1": -38, "most_imaginary_at": "Γ", "highest_frequency_cm-1": 684, "optical_frequencies_at_gamma_cm-1": [-38, -24, 48, 59, 64, 74, 78, 79, 95, 97, 104, 112, 117, 122, 134, 135, 141, 163, 185, 234, 236, 250, 251, 251, 261, 264, 271, 275, 276, 306, 308, 317, 322, 333, 362, 367, 374, 408, 412, 414, 415, 433, 450, 453, 474, 578, 598, 607, 617, 666, 669], "highest_longitudinal_frequency_at_gamma_cm-1": 684, "frequencies_at_zone_boundary_cm-1": {"q = (0, 0, 1/2)": [-36, 32, 45, 49, 56, 60, 66, 67, 75, 85, 85, 90, 112, 116, 119, 123, 128, 138, 148, 160, 169, 181, 232, 234, 241, 249, 260, 263, 265, 279, 279, 285, 295, 296, 316, 325, 348, 354, 360, 363, 413, 414, 419, 433, 441, 444, 513, 521, 579, 609, 615, 629, 668, 669], "q = (1/2, 0, 1/2)": [-30, 51, 52, 52, 65, 66, 75, 75, 81, 84, 85, 86, 107, 110, 114, 132, 136, 144, 144, 147, 153, 170, 225, 249, 251, 251, 260, 267, 279, 282, 283, 285, 295, 305, 314, 328, 349, 350, 355, 356, 408, 410, 415, 421, 426, 447, 476, 511, 594, 608, 610, 623, 667, 669], "q = (1/2, 0, 0)": [-23, 41, 43, 46, 52, 57, 63, 85, 85, 86, 90, 107, 119, 120, 128, 130, 136, 143, 149, 157, 167, 170, 221, 236, 251, 252, 257, 261, 268, 286, 289, 295, 298, 302, 306, 306, 332, 347, 354, 362, 401, 408, 411, 417, 446, 450, 492, 507, 594, 607, 611, 635, 667, 680], "q = (0, 1/2, 0)": [22, 22, 38, 38, 55, 55, 80, 80, 84, 84, 95, 95, 112, 112, 114, 114, 128, 128, 133, 133, 178, 178, 245, 245, 252, 252, 260, 260, 273, 273, 287, 287, 298, 298, 316, 316, 353, 353, 368, 368, 411, 411, 429, 429, 451, 451, 462, 462, 584, 584, 648, 648, 668, 668], "q = (0, 1/2, 1/2)": [32, 32, 50, 50, 61, 61, 80, 80, 93, 93, 96, 96, 111, 111, 118, 118, 135, 135, 160, 160, 172, 172, 227, 227, 248, 248, 259, 259, 273, 273, 283, 283, 296, 296, 313, 313, 347, 347, 362, 362, 419, 419, 430, 430, 450, 450, 494, 494, 585, 585, 645, 645, 668, 668], "q = (1/2, 1/2, 0)": [32, 32, 51, 51, 64, 64, 83, 83, 88, 88, 103, 103, 118, 118, 129, 129, 138, 138, 145, 145, 166, 166, 230, 230, 248, 248, 271, 271, 272, 272, 290, 290, 301, 301, 309, 309, 349, 349, 349, 349, 403, 403, 427, 427, 454, 454, 477, 477, 601, 601, 622, 622, 669, 669], "q = (1/2, 1/2, 1/2)": [48, 48, 52, 52, 65, 65, 70, 70, 86, 86, 95, 95, 109, 109, 122, 122, 139, 139, 149, 149, 159, 159, 232, 232, 242, 242, 272, 272, 284, 284, 291, 291, 300, 300, 318, 318, 348, 348, 359, 359, 409, 409, 426, 426, 449, 449, 465, 465, 597, 597, 620, 620, 667, 667]}, "dispersion_cm-1": {"(ζ, 0, 0)": {"ζ = 0": [-38, -24, 0, 0, 0, 48, 59, 64, 78, 79, 82, 95, 97, 112, 117, 122, 124, 135, 141, 151, 163, 186, 233, 236, 250, 251, 253, 264, 271, 275, 276, 300, 305, 308, 317, 325, 333, 362, 371, 374, 408, 412, 414, 416, 433, 452, 474, 516, 578, 607, 617, 636, 669, 684], "ζ = 1/8*": [-39, -10, 13, 15, 24, 51, 58, 69, 79, 81, 83, 95, 99, 114, 120, 124, 127, 134, 143, 148, 163, 186, 233, 235, 249, 251, 253, 267, 273, 275, 276, 300, 304, 307, 315, 322, 333, 362, 367, 372, 407, 410, 415, 415, 435, 451, 476, 515, 581, 607, 616, 636, 668, 683], "ζ = 1/4*": [-36, 21, 31, 32, 45, 55, 57, 76, 83, 86, 90, 90, 107, 117, 125, 129, 133, 135, 144, 148, 164, 183, 230, 235, 246, 250, 256, 269, 270, 277, 282, 301, 302, 302, 310, 314, 333, 359, 362, 366, 404, 408, 414, 417, 439, 450, 482, 513, 586, 607, 614, 636, 668, 682], "ζ = 1/2": [-23, 41, 43, 46, 52, 57, 63, 85, 85, 86, 90, 107, 119, 120, 128, 130, 136, 143, 149, 157, 167, 170, 221, 236, 251, 252, 257, 261, 268, 286, 289, 295, 298, 302, 306, 306, 332, 347, 354, 362, 401, 408, 411, 417, 446, 450, 492, 507, 594, 607, 611, 635, 667, 680]}, "(0, ζ, 0)": {"ζ = 0": [-24, 0, 0, 0, 48, 59, 64, 74, 75, 78, 95, 97, 104, 107, 117, 122, 134, 135, 138, 146, 163, 185, 236, 250, 251, 251, 261, 264, 268, 274, 275, 289, 305, 308, 317, 322, 338, 362, 367, 374, 408, 412, 415, 433, 450, 451, 453, 474, 578, 598, 617, 666, 668, 669], "ζ = 1/4*": [-15, 19, 33, 38, 50, 56, 69, 71, 76, 80, 94, 102, 103, 114, 115, 121, 130, 132, 134, 138, 169, 183, 239, 249, 250, 255, 261, 264, 264, 272, 284, 288, 298, 308, 316, 319, 343, 360, 366, 372, 409, 412, 421, 432, 451, 451, 454, 470, 580, 591, 629, 662, 667, 669], "ζ = 1/2": [22, 22, 38, 38, 55, 55, 80, 80, 84, 84, 95, 95, 112, 112, 114, 114, 128, 128, 133, 133, 178, 178, 245, 245, 252, 252, 260, 260, 273, 273, 287, 287, 298, 298, 316, 316, 353, 353, 368, 368, 411, 411, 429, 429, 451, 451, 462, 462, 584, 584, 648, 648, 668, 668]}, "(0, 0, ζ)": {"ζ = 0": [-38, -24, 0, 0, 0, 48, 59, 64, 77, 78, 79, 95, 97, 112, 117, 117, 122, 135, 141, 163, 180, 192, 233, 236, 250, 251, 257, 264, 271, 275, 276, 300, 305, 308, 317, 328, 333, 362, 367, 374, 408, 412, 414, 430, 433, 450, 474, 537, 578, 607, 617, 629, 667, 669], "ζ = 1/4*": [-37, -10, 30, 36, 42, 57, 58, 72, 72, 75, 93, 95, 102, 108, 119, 123, 128, 134, 143, 159, 178, 184, 233, 238, 240, 254, 256, 263, 271, 274, 276, 296, 298, 304, 314, 326, 340, 359, 362, 369, 412, 414, 414, 432, 438, 444, 492, 533, 579, 608, 616, 629, 667, 669], "ζ = 1/2": [-36, 32, 45, 49, 56, 60, 66, 67, 75, 85, 85, 90, 112, 116, 119, 123, 128, 138, 148, 160, 169, 181, 232, 234, 241, 249, 260, 263, 265, 279, 279, 285, 295, 296, 316, 325, 348, 354, 360, 363, 413, 414, 419, 433, 441, 444, 513, 521, 579, 609, 615, 629, 668, 669]}}, "density_of_states": {"bin_width_cm-1": 40, "percent_of_modes": [3, 11, 12, 10, 3, 3, 11, 11, 6, 2, 8, 5, 2, 0, 3, 4, 4, 0], "percent_imaginary": 0.9}, "mean_frequency_cm-1": null, "zero_point_energy_meV_per_atom": null, "vibrational_entropy_J_per_K_mol_atoms": null, "isochoric_heat_capacity_J_per_K_mol_atoms": null}, "ground_state": {"method": "r²SCAN+rVV10", "program": "our DFT code", "energy_above_hull_meV_per_atom": 0, "magnetic_order": "none"}, "notes_on_the_results": {"notes": ["There are imaginary modes at 4 of the 8 wavevectors that were calculated. The lowest calculated mode is 38i cm⁻¹ at Γ. It has 52% of its kinetic energy on Sn and 42% on F, and moves the atoms mostly along b. F moves furthest. So the crystal would distort at 0 K, unless zero-point motion prevents it. Heat can make such a structure stable, which harmonic phonons can't show.", "The sums over the modes don't count as values, since they need every mode to be real. With every imaginary mode, which is 0.9% of all, taken as a real one of the same size, the sums over the zone give a mean frequency of 273 cm⁻¹, a zero-point energy of 50.7 meV per atom, and at 298 K an entropy of 27.6 and a heat capacity of 20.9 J/(K·mol of atoms). The lowest gap in the spectrum runs from 192 to 221 cm⁻¹."]}, "run_times": {"this_property": ["Our DFT code, r²SCAN+rVV10 single point (18 atoms, 48 k-points): 18 s on 4 vCPUs (AMD EPYC).", "Our DFT code, r²SCAN+rVV10 single point, 136 runs: from 5 s (18 atoms, 48 k-points) to 21 s (36 atoms, 24 k-points) on 16 vCPUs, summing to 32 min.", "Our DFT code, r²SCAN DFPT permittivity and Born charges with their ground state (18 atoms, 40 k-points, further k-points of its own for the field's response): 13 s on 16 vCPUs (AMD EPYC).", "phonopy, phonon spectrum and thermal properties from given force constants (18 atoms): 6 s on 4 vCPUs (AMD EPYC).", "phonopy, phonon density of states from given force constants (18 atoms): 4 s on 4 vCPUs (AMD EPYC).", "phonopy, phonon dispersion from given force constants (18 atoms): 2 s on 4 vCPUs (AMD EPYC).", "Together these used 8.5 vCPU-hours."]}}